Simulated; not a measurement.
{"formula": "KSrPO4", "space_group": "Pnma", "property": "spin–orbit splittings at the band edges", "method": {"name": "r²SCAN with spin–orbit coupling", "program": "dft", "known_error": "In our tests on 11 semiconductors with no atom heavier than tellurium, r²SCAN's split-off energies were typically 5% under the measured ones (in Carrier and Wei, arXiv:cond-mat/0403409), while its gaps are usually too narrow, and its spin splittings have had only one test against measurement (Sakano et al., arXiv:1205.3005)."}, "notes": ["The bands, and so the gap, were made self-consistent with spin–orbit coupling, with no atom moved.", "The crystal has an inversion, which with time reversal keeps every level twofold, so no band's spins are split.", "The remaining notes are on the crystal's structure and ground state.", "The gap in r²SCAN is typically 20 to 30% too narrow, by our tests."], "structure": {"cell": {"a": 7.347, "b": 5.549, "c": 9.631}, "sites": [["K", "4c", 0.1571, 0.25, 0.085], ["Sr", "4c", 0.4964, 0.25, 0.8035], ["P", "4c", 0.2279, 0.25, 0.4173], ["O", "4c", 0.0184, 0.25, 0.4237], ["O", "4c", 0.3059, 0.25, 0.5671], ["O", "8d", 0.207, 0.5215, 0.8402]], "relaxed_in": "r²SCAN", "starting_structure": "a measured one from the Crystallography Open Database"}, "values": {"r²SCAN_gap_without_the_coupling_eV": 6.09, "r²SCAN_gap_with_the_coupling_eV": 6.09, "valence_top_at": "Γ", "conduction_bottom_at": "Γ", "valence_spin_splitting_meV": 0, "valence_spin_splitting_coefficient_α_eV_Å": 0, "conduction_spin_splitting_meV": 0, "conduction_spin_splitting_coefficient_α_eV_Å": 0}, "ground_state": {"method": "r²SCAN", "program": "dft", "energy_above_hull_meV_per_atom": 0, "magnetic_order": "none"}, "notes_on_the_results": {"notes": ["Without the coupling, neither edge is a threefold level that lies clear of the other bands, so no split-off energy is given."]}, "run_times": {"this_property": ["r²SCAN+SOC single point with band energies (28 atoms, 24 k-points, with a search for the band edges over many further k-points): 23 s on 16 vCPUs (AMD EPYC)."]}}